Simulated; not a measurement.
{"formula": "K2CuTaSe4", "space_group": "Fddd", "property": "phonon spectrum", "method": {"name": "harmonic phonons by finite displacements in r²SCAN+rVV10", "program": "The DFT code for the forces and phonopy 4.13 for the interpolation, with our own scripts for the force constants and sums", "known_error": "In our tests of r²SCAN on insulators without moments, the highest optical frequency at Γ, without any longitudinal shift, was typically 1.3% from the measured one (91 crystals) and the entropy at 298 K 1.2% (62), with nine in ten within about 6 and 4%, but one soft polar mode was 30% too low."}, "notes": ["The force constants are from frozen waves at 5 distinct wavevectors, on a superlattice that is at least 11 Å across.", "The LO–TO splitting is from Born charges and ε∞ found by perturbation theory with r²SCAN.", "The optical frequencies at Γ are without the shift of the longitudinal modes.", "The sums over the modes are given whether or not the crystal survives to each temperature, and leave out anharmonicity and thermal expansion.", "An instability between the calculated wavevectors could be missed, as could a weak one to a uniform strain.", "The Debye temperature is that of a Debye spectrum with the same mean frequency, and can lie far from the usual one, which rests on the sound waves.", "The dispersion's lines are in the reciprocal axes of the conventional cell, and run from Γ up to the wave that doubles the primitive cell. A point with * is interpolated, which is least sure for the lowest branches, and can make a real mode imaginary. At ζ = 0 the longitudinal modes have their shift for that direction.", "Wavevectors q are in the reciprocal axes of the conventional cell. After ≡ comes the shortest equivalent one.", "The values leave out spin–orbit coupling.", "The remaining notes are on the crystal's structure and ground state.", "r²SCAN+rVV10 puts Cu's and Ag's filled d levels too high, so such a compound's gap is typically 0.6 to 1.1 eV too narrow, and can close."], "structure": {"origin_choice": 2, "cell": {"a": 5.704, "b": 13.408, "c": 23.821}, "sites": [["K", "16g", 0.125, 0.125, 0.445], ["Cu", "8a", 0.125, 0.125, 0.125], ["Ta", "8b", 0.125, 0.125, 0.625], ["Se", "32h", 0.1192, 0.271, 0.9328]], "relaxed_in": "r²SCAN+rVV10", "starting_structure": "a measured one from the Crystallography Open Database"}, "values": {"has_imaginary_modes": false, "highest_frequency_cm-1": 299, "optical_frequencies_at_gamma_cm-1": [21, 23, 29, 38, 51, 66, 73, 74, 78, 81, 82, 83, 84, 88, 89, 93, 98, 99, 100, 101, 101, 103, 108, 109, 110, 111, 115, 136, 140, 158, 158, 159, 160, 163, 164, 176, 177, 259, 263, 282, 285, 287, 288, 291, 295], "highest_longitudinal_frequency_at_gamma_cm-1": 298, "frequencies_at_zone_boundary_cm-1": {"q = (0, 0, 1)": [11, 11, 19, 19, 34, 34, 36, 36, 69, 69, 75, 75, 80, 80, 87, 87, 89, 89, 100, 100, 101, 101, 106, 106, 108, 108, 109, 109, 110, 110, 138, 138, 158, 158, 160, 160, 163, 163, 176, 176, 261, 261, 283, 283, 290, 290, 295, 295], "q = (0, 1, 0)": [26, 26, 33, 33, 47, 47, 53, 53, 63, 63, 74, 74, 76, 76, 80, 80, 87, 87, 93, 93, 98, 98, 103, 103, 105, 105, 108, 108, 118, 118, 139, 139, 160, 160, 160, 160, 163, 163, 176, 176, 260, 260, 283, 283, 292, 292, 294, 294], "q = (1, 0, 0) ≡ (0, 1, 1)": [32, 32, 33, 33, 48, 48, 49, 49, 63, 63, 71, 71, 77, 77, 78, 78, 91, 91, 96, 96, 98, 98, 101, 101, 105, 105, 109, 109, 118, 118, 139, 139, 160, 160, 160, 160, 163, 163, 176, 176, 260, 260, 283, 283, 292, 292, 294, 294], "q = (1/2, 1/2, 1/2)": [33, 33, 39, 42, 48, 51, 51, 55, 57, 63, 77, 79, 80, 82, 82, 83, 89, 89, 94, 94, 98, 99, 105, 106, 108, 110, 111, 112, 113, 116, 117, 118, 162, 162, 164, 165, 166, 167, 179, 180, 261, 264, 286, 286, 288, 290, 290, 298]}, "dispersion_cm-1": {"(ζ, 0, 0)": {"ζ = 0": [0, 0, 0, 21, 23, 29, 38, 51, 66, 73, 74, 79, 82, 83, 84, 84, 88, 89, 93, 99, 100, 101, 101, 103, 106, 108, 109, 110, 111, 115, 136, 140, 157, 158, 159, 160, 163, 164, 176, 180, 259, 263, 285, 287, 288, 291, 295, 298], "ζ = 1/2*": [29, 33, 40, 41, 50, 51, 52, 53, 56, 64, 78, 79, 80, 80, 83, 84, 86, 90, 91, 97, 98, 100, 106, 107, 108, 108, 110, 112, 114, 114, 117, 118, 162, 162, 164, 165, 165, 167, 179, 180, 261, 264, 285, 286, 288, 289, 294, 296], "ζ = 1": [32, 32, 33, 33, 48, 48, 49, 49, 63, 63, 71, 71, 77, 77, 78, 78, 91, 91, 96, 96, 98, 98, 101, 101, 105, 105, 109, 109, 118, 118, 139, 139, 160, 160, 160, 160, 163, 163, 176, 176, 260, 260, 283, 283, 292, 292, 294, 294]}, "(0, ζ, 0)": {"ζ = 0": [0, 0, 0, 21, 23, 29, 38, 51, 68, 73, 74, 79, 81, 82, 83, 84, 88, 89, 98, 98, 99, 100, 101, 101, 108, 109, 110, 111, 115, 120, 136, 140, 157, 158, 159, 160, 163, 164, 176, 177, 259, 263, 282, 287, 288, 291, 294, 295], "ζ = 1/2*": [12, 20, 29, 33, 34, 35, 45, 47, 69, 70, 72, 75, 78, 79, 82, 85, 87, 88, 96, 97, 98, 99, 101, 103, 105, 107, 109, 110, 116, 120, 137, 140, 158, 159, 159, 160, 163, 164, 176, 177, 260, 262, 282, 286, 290, 292, 294, 294], "ζ = 1": [26, 26, 33, 33, 47, 47, 53, 53, 63, 63, 74, 74, 76, 76, 80, 80, 87, 87, 93, 93, 98, 98, 103, 103, 105, 105, 108, 108, 118, 118, 139, 139, 160, 160, 160, 160, 163, 163, 176, 176, 260, 260, 283, 283, 292, 292, 294, 294]}, "(0, 0, ζ)": {"ζ = 0": [0, 0, 0, 21, 23, 29, 38, 51, 66, 74, 75, 79, 81, 82, 83, 88, 89, 93, 98, 99, 100, 100, 101, 103, 108, 108, 109, 110, 111, 115, 136, 140, 157, 158, 160, 160, 163, 164, 176, 177, 259, 263, 282, 285, 287, 291, 294, 295], "ζ = 1/2*": [7, 8, 20, 20, 22, 31, 37, 47, 67, 72, 75, 77, 79, 82, 85, 87, 88, 92, 99, 100, 101, 101, 103, 103, 108, 108, 109, 110, 110, 113, 136, 140, 158, 158, 160, 160, 163, 163, 176, 177, 260, 263, 282, 284, 288, 291, 294, 295], "ζ = 1": [11, 11, 19, 19, 34, 34, 36, 36, 69, 69, 75, 75, 80, 80, 87, 87, 89, 89, 100, 100, 101, 101, 106, 106, 108, 108, 109, 109, 110, 110, 138, 138, 158, 158, 160, 160, 163, 163, 176, 176, 261, 261, 283, 283, 290, 290, 295, 295]}}, "density_of_states": {"bin_width_cm-1": 20, "percent_of_modes": [1, 8, 9, 11, 15, 20, 3, 2, 15, 0, 0, 0, 0, 4, 12]}, "mean_frequency_cm-1": 129, "mean_frequency_by_element_cm-1": {"K": 92, "Cu": 131, "Ta": 159, "Se": 140}, "debye_temperature_of_the_mean_frequency_K": 248, "widest_gap_cm-1": 79, "branch_groups": [{"branches": 32, "range_cm-1": [0, 140], "kinetic_energy_percent": {"Se": 44, "K": 37, "Ta": 11}}, {"branches": 6, "range_cm-1": [157, 167], "kinetic_energy_percent": {"Se": 62, "Cu": 34}}, {"branches": 2, "range_cm-1": [176, 180], "kinetic_energy_percent": {"Cu": 61, "Se": 36}}, {"branches": 2, "range_cm-1": [259, 264], "kinetic_energy_percent": {"Se": 98}}, {"branches": 6, "range_cm-1": [282, 299], "kinetic_energy_percent": {"Se": 60, "Ta": 38}}], "zero_point_energy_meV_per_atom": 24.0, "vibrational_free_energy_meV_per_atom": {"50 K": 23, "100 K": 16, "200 K": -11, "298 K": -49, "600 K": -211, "1000 K": -484}, "vibrational_entropy_J_per_K_mol_atoms": {"50 K": 7.7, "100 K": 18.2, "200 K": 32.7, "298 K": 42.1, "600 K": 59.1, "1000 K": 71.7}, "isochoric_heat_capacity_J_per_K_mol_atoms": {"50 K": 11.5, "100 K": 18.5, "200 K": 22.8, "298 K": 23.9, "600 K": 24.7, "1000 K": 24.8}, "isochoric_specific_heat_at_298_K_J_per_g_K": 0.299, "mean_on_site_force_constant_N_per_m": {"K": 20, "Cu": 76, "Ta": 391, "Se": 127}, "rms_displacement_along_one_axis_at_298_K_Å": {"K": 0.173, "Cu": 0.15, "Ta": 0.112, "Se": 0.147}, "rms_displacement_along_one_axis_at_0_K_Å": {"K": 0.071, "Cu": 0.054, "Ta": 0.034, "Se": 0.05}, "rms_displacement_by_axis_at_298_K_Å": {"K": {"a": 0.171, "b": 0.173, "c": 0.175}, "Cu": {"a": 0.11, "b": 0.161, "c": 0.172}, "Ta": {"a": 0.096, "b": 0.12, "c": 0.118}, "Se": {"a": 0.129, "b": 0.157, "c": 0.154}}}, "ground_state": {"method": "r²SCAN+rVV10", "program": "dft", "energy_above_hull_meV_per_atom": 0, "magnetic_order": "none"}, "notes_on_the_results": {"notes": ["The zone's boundary is listed only where a wave doubles the cell. The softest mode there has 51% of its kinetic energy on Se, 29% on Ta, 11% on Cu and 10% on K."]}, "run_times": {"this_property": ["r²SCAN+rVV10 single point, 60 runs: from 15 s (16 atoms, 96 k-points) to 86 s (32 atoms, 48 k-points) on 16 vCPUs, summing to 52 min.", "r²SCAN DFPT permittivity and Born charges with their ground state (16 atoms, 40 k-points, further k-points of its own for the field's response): 21 s on 16 vCPUs (AMD EPYC).", "phonopy, phonon spectrum and thermal properties from given force constants (16 atoms): 5 s on 4 vCPUs (AMD EPYC).", "phonopy, phonon density of states from given force constants (16 atoms): 3 s on 4 vCPUs (AMD EPYC).", "phonopy, phonon dispersion from given force constants (16 atoms): 2 s on 4 vCPUs (AMD EPYC).", "Together these used 14 vCPU-hours."]}}